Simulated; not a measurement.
{"formula": "Rh2PdPt6", "space_group": "C2/m", "property": "magnetic ground state among collinear orders", "method": {"name": "r²SCAN", "program": "dft", "known_error": "On metals with no moment on V to Ni or in an f shell in our tests, it told rightly whether a magnet has a net moment or is an antiferromagnet in 4 of 7, gave moments to 7 of 18 that have no magnetic order, and made weak magnets' moments several times too large. Its competing phases and elements may have used any of our builds. Put on one zero, their energies agreed within 0.13 meV per atom in nine of ten, but about one magnetic run in fifty ended in another state."}, "notes": ["The values leave out spin–orbit coupling."], "values": {"magnetic_order": "none", "kind_of_order_is_decided_in_this_method": true, "net_moment_μB_per_formula_unit": 0.0}, "structure": {"cell": {"a": 12.46, "b": 4.732, "c": 4.688, "beta": 100.28}, "sites": [["Rh", "4i", 0.3353, 0, 0.6689], ["Pd", "2a", 0, 0, 0], ["Pt", "4i", 0.1139, 0, 0.5539], ["Pt", "4i", 0.2249, 0, 0.1137], ["Pt", "4i", 0.4447, 0, 0.2246]], "relaxed_in": "r²SCAN", "starting_structure": "a calculated one from the Alexandria database"}, "ground_state": {"method": "r²SCAN", "program": "dft", "energy_above_hull_meV_per_atom": 54}, "notes_on_the_results": {"notes": ["No lower state came from starting with parallel or opposed spins."]}}